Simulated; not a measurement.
{"formula": "RbLuO2", "space_group": "R-3m", "property": "electric field gradients and quadrupole couplings", "method": {"name": "r²SCAN", "program": "dft", "known_error": "In our tests on 74 crystals, 83 quadrupole couplings of various elements lay typically 10% from the measured ones, and within 25% four times in five, though small ones can be far off."}, "notes": ["The gradients are for atoms at rest. Vzz is the tensor's principal value of largest size. A coupling is the size of eQVzz/h, for the isotope's tabulated quadrupole moment Q (Stone, IAEA, INDC(NDS)-0833, 2021).", "Spin–orbit coupling is left out, which can move the gradients at and beside Lu. In our tests it moved some heavy elements' by next to nothing, and Bi's in Bi₂Se₃ by over half.", "The remaining notes are on the crystal's structure and ground state.", "The gap in r²SCAN is typically 20 to 30% too narrow, by our tests."], "structure": {"cell": {"a": 3.4, "c": 19.464}, "sites": [["Rb", "3a", 0, 0, 0], ["Lu", "3b", 0, 0, 0.5], ["O", "6c", 0, 0, 0.2246]], "relaxed_in": "r²SCAN", "starting_structure": "a measured one from the Crystallography Open Database"}, "values": {"sites": {"Rb": {"Vzz_1e21_V_per_m2": -14.2, "asymmetry": 0.0, "Vzz_axis": "along c", "isotope": "87Rb", "quadrupole_coupling_size_MHz": 45.8, "highest_NQR_line_MHz": 22.9}, "Lu": {"Vzz_1e21_V_per_m2": 19.1, "asymmetry": 0.0, "isotope": "175Lu", "quadrupole_coupling_size_MHz": 1615, "highest_NQR_line_MHz": 346}, "O": {"Vzz_1e21_V_per_m2": -0.24, "asymmetry": 0.0, "isotope": "17O", "quadrupole_coupling_size_MHz": 0.147, "highest_NQR_line_MHz": 0.044}}}, "ground_state": {"method": "r²SCAN", "program": "dft", "energy_above_hull_meV_per_atom": 0, "magnetic_order": "none"}, "run_times": {"this_property": ["r²SCAN single point with electric field gradients (4 atoms, 722 k-points): 7 s on 4 vCPUs (AMD EPYC)."]}}